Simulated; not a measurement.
{"formula": "CrSbSe2", "space_group": "R-3m", "property": "band gap", "method": {"name": "HSE06, without phonons or spin–orbit coupling", "program": "dft", "known_error": "In our tests HSE06 left no gap in two magnets that are measured to have one of about 1 eV or more."}, "notes": ["The calculation keeps the crystal's symmetry, so it could miss a gap that needs orbitals or charges to order, or atoms to pair.", "The remaining notes are on the crystal's structure and ground state.", "Without a U, r²SCAN can turn an insulating sulfide or selenide with moments into a metal, as r²SCAN did GaV₄S₈ in our tests, though most such metals had no gap in HSE06 either.", "r²SCAN can give a metal moments that are too large, or that the real one lacks, and can choose the wrong order."], "caution": "The crystal's structure or ground state is in some doubt; see the notes after the results.", "structure": {"cell": {"a": 3.62, "c": 25.3}, "sites": [["Cr", "3a", 0, 0, 0], ["Sb", "3b", 0, 0, 0.5], ["Se", "6c", 0, 0, 0.388]], "relaxed_in": "r²SCAN", "starting_structure": "a calculated one from the Alexandria database"}, "values": {"band_gap_eV": 0.0}, "ground_state": {"method": "r²SCAN", "program": "dft", "energy_above_hull_meV_per_atom": 91, "band_gap_eV": 0.0, "band_gap_with_spin_orbit_eV": 0.0, "magnetic_order": "antiferromagnetic", "kind_of_order_is_decided_in_this_method": false}, "notes_on_the_results": {"notes": ["The remaining notes are on the crystal's structure and ground state.", "The magnetic order is undecided, since the lowest states are too close to rank with confidence."]}, "run_times": {"this_property": ["HSE06 single point with band energies, 2 runs (8 atoms, 100 k-points, bands at 5 k-points, spin-polarised): 61 s to 1.8 min each on 16 vCPUs.", "PBEsol+U single point, 6 runs (8 atoms, 16 k-points, spin-polarised): 5 to 6 s each on 4 vCPUs, summing to 31 s.", "PBEsol+U search for the lowest filling of the orbitals (8 atoms, 16 k-points, spin-polarised, light settings): 7 s on 4 vCPUs (AMD EPYC).", "Together these used 48 vCPU-minutes."]}}